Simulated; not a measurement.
{"formula": "La4Co3Ni", "space_group": "Pmm2", "property": "electric field gradients and quadrupole couplings", "method": {"name": "r²SCAN", "program": "our DFT code", "known_error": "In our tests on 74 crystals, none a known magnet or with a U, 83 quadrupole couplings lay typically 10% from the measured ones, but small ones can be far off, and in four salts with nearly degenerate d orbitals Fe's Mössbauer splittings were mostly 1.6 to 3 times too large."}, "notes": ["The gradients are for atoms at rest. Vzz is the tensor's principal value of largest size. A coupling is the size of eQVzz/h, for the isotope's tabulated quadrupole moment Q (Stone, IAEA, INDC(NDS)-0833, 2021). A site's number counts its element's sites in the structure's order.", "The gradient at Ni is less sure than the known error says. In our repeats of gradients over 0.3 × 10²¹ V/m² that passed our other checks, our DFT code's and VASP's sizes differed by over a quarter at 17 of 48 sites of Ni and 12 of 44 of Ir, against 4% of all others.", "The gradients are those of the magnetic state, whose order, uneven filling of the orbitals or slight distortion can give a site a gradient or an asymmetry that the structure's symmetry forbids. Where it makes a site's atoms differ, the largest is given. An NQR line leaves out the hyperfine field of that order, which would split it.", "The remaining notes are on the crystal's structure and ground state.", "r²SCAN puts the magnetic metals Cr, Fe and Co too low in energy beside many of their compounds, so one that has been made can seem unstable, most of all where that element is among its competing phases.", "r²SCAN can give a metal moments that are too large, or that the real one lacks, and can choose the wrong order."], "caution": "Some of these results are doubtful; see the notes after them.", "values": {"sites": {"La1": {"Vzz_1e21_V_per_m2": -4.39, "asymmetry": 0.72, "isotope": "139La", "quadrupole_coupling_size_MHz": 21.9, "highest_NQR_line_MHz": 4.43}, "La2": {"Vzz_1e21_V_per_m2": -2.77, "asymmetry": 1.0, "isotope": "139La", "quadrupole_coupling_size_MHz": 13.8, "highest_NQR_line_MHz": 2.65}, "La3": {"Vzz_1e21_V_per_m2": 4.23, "asymmetry": 0.45, "isotope": "139La", "quadrupole_coupling_size_MHz": 21.1, "highest_NQR_line_MHz": 4.42}, "La4": {"Vzz_1e21_V_per_m2": 4.24, "asymmetry": 0.4, "isotope": "139La", "quadrupole_coupling_size_MHz": 21.1, "highest_NQR_line_MHz": 4.45}, "Co1": {"Vzz_1e21_V_per_m2": -2.5, "asymmetry": 0.81, "Vzz_axis": "along c", "isotope": "59Co", "quadrupole_coupling_size_MHz": 25.4, "highest_NQR_line_MHz": 5.06}, "Co2": {"Vzz_1e21_V_per_m2": -2.74, "asymmetry": 0.77, "Vzz_axis": "along c", "isotope": "59Co", "quadrupole_coupling_size_MHz": 27.8, "highest_NQR_line_MHz": 5.58}, "Co3": {"Vzz_1e21_V_per_m2": 1.59, "asymmetry": 0.74, "Vzz_axis": "along b", "isotope": "59Co", "quadrupole_coupling_size_MHz": 16.2, "highest_NQR_line_MHz": 3.26}, "Ni": {"Vzz_1e21_V_per_m2": 2.69, "asymmetry": 0.85, "isotope": "61Ni", "quadrupole_coupling_size_MHz": 10.5, "highest_NQR_line_MHz": 5.87}}}, "structure": {"cell": {"a": 4.017, "b": 3.921, "c": 12.424}, "sites": [["La", "1a", 0, 0, 0], ["La", "1b", 0, 0.5, 0.2656], ["La", "1c", 0.5, 0, 0.4949], ["La", "1d", 0.5, 0.5, 0.7668], ["Co", "1a", 0, 0, 0.6752], ["Co", "1b", 0, 0.5, 0.5871], ["Co", "1c", 0.5, 0, 0.1832], ["Ni", "1d", 0.5, 0.5, 0.072]], "relaxed_in": "r²SCAN", "starting_structure": "a calculated one from the Alexandria database"}, "ground_state": {"method": "r²SCAN", "program": "our DFT code", "energy_above_hull_meV_per_atom": 100, "magnetic_order": "antiferromagnetic"}, "notes_on_the_results": {"notes": ["By Löwdin's projections, Co1's d orbitals hold 7.82 electrons, and dxy + dx²−y² − (dxz + dyz)/2 − dz² is −0.08, with z along the axis of Vzz; Co2's d orbitals hold 7.82 electrons, and dxy + dx²−y² − (dxz + dyz)/2 − dz² is −0.08, with z along the axis of Vzz; Co3's d orbitals hold 7.85 electrons, and dxy + dx²−y² − (dxz + dyz)/2 − dz² is +0.16, with z along the axis of Vzz. These counts move charge from anions to cations, so they compare only between sites with like neighbours, and to about 0.03 electron. A positive imbalance makes Vzz more positive, but uneven p orbitals, which aren't counted, often outweigh it.", "At La1, La2, La3, La4 and Ni, a coarser mesh of k-points may change the gradient by up to a quarter, or by 0.04 × 10²¹ V/m² where it is small.", "Where the asymmetry is near 1, Vzz's sign and axis say little.", "The remaining notes are on the crystal's structure and ground state.", "In its magnetic order, a distortion strains the crystal by up to 0.2% and shifts atoms by up to 0.01 Å, which is averaged out in the structure that is given."]}, "run_times": {"this_property": ["Our DFT code, r²SCAN single point with electric field gradients, 2 runs (16 atoms, spin-polarised): 2.0 min (216 k-points) and 3.6 min (480 k-points) on 16 vCPUs (AMD EPYC).", "Our DFT code, r²SCAN single point (16 atoms, 216 k-points, spin-polarised): 2.1 min on 16 vCPUs (AMD EPYC).", "Together these used 2.1 vCPU-hours."]}}